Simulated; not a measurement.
{"formula": "Zn2VO4", "space_group": "P4_122", "property": "electronic permittivity and Born charges", "method": {"name": "HSE06 perturbation theory, with the ions held, on the structure from r²SCAN+U (U = 1 eV on V), in its magnetic order and averaged over that order's domains", "program": "dft", "known_error": "In our tests of HSE06 on 15 magnetic insulators, beside four in which it gave no value or didn't finish, the electronic permittivity was typically 6% from the measured one, and no crystal's mean error was much over 10%, except in two compounds of Eu, whose values were 20 and 51% too high."}, "notes": ["The indices and the reflectance, at normal incidence, hold well below the gap and above the vibrations, and the polarisability is by Clausius and Mossotti's relation. A single permittivity is a mean over directions, and the single index and the reflectance follow from the mean electronic permittivity. The principal indices are listed lowest first, and the birefringence is their spread.", "Tensors have x along a and y in the plane of a and b, and a Born tensor is that of the atom at its site's listed position, with a row for each direction of the field. An element's sites are numbered in the structure's order.", "The remaining notes are on the crystal's structure and ground state.", "r²SCAN+U can choose the wrong magnetic order, or give one to a crystal that really has none.", "A U can give moments to a compound with one d electron that really has none, as it does the metal SrVO₃, and VO₂, whose ions really pair."], "caution": "Some of these results are doubtful; see the notes after them.", "values": {"electronic_permittivity": 4.7, "refractive_index": 2.17, "principal_refractive_indices": [2.141, 2.182, 2.182], "birefringence": 0.041, "reflectance_below_the_gap": 0.136, "electronic_polarisability_Å3_per_formula_unit": 9.74, "electronic_permittivity_tensor": [[4.76, 0, 0], [0, 4.76, 0], [0, 0, 4.58]], "born_charges_e": [{"site": "Zn1", "mean": 2.3, "tensor": [[3.01, 0, -0.67], [0, 1.64, 0], [-0.42, 0, 2.26]]}, {"site": "Zn2", "mean": 2.44, "tensor": [[2.47, -0.28, 0.33], [-0.28, 2.47, -0.33], [-0.1, 0.1, 2.37]]}, {"site": "V", "mean": 5.09, "tensor": [[5.82, 0, 1.32], [0, 4.71, 0], [1.46, 0, 4.73]]}, {"site": "O1", "mean": -2.51, "tensor": [[-2.82, -0.74, -0.16], [-0.98, -2.93, 0.14], [-0.09, 0.23, -1.79]]}, {"site": "O2", "mean": -2.4, "tensor": [[-2.06, 0.33, -0.1], [0.48, -2.26, 0.23], [-0.21, 0.19, -2.88]]}]}, "structure": {"cell": {"a": 5.943, "c": 8.365}, "sites": [["Zn", "4a", 0, 0.2468, 0], ["Zn", "4c", 0.2524, 0.2524, 0.375], ["V", "4b", 0.5, 0.2437, 0], ["O", "8d", 0.0264, 0.269, 0.7501], ["O", "8d", 0.2695, 0.486, 0.9828]], "relaxed_in": "r²SCAN+U (U = 1 eV on V)", "starting_structure": "a calculated one from the Alexandria database"}, "ground_state": {"method": "r²SCAN+U", "program": "dft", "energy_above_hull_meV_per_atom": 19, "magnetic_order": "antiferromagnetic"}, "notes_on_the_results": {"notes": ["Where the gap without exact exchange is narrow or closed, as it is here, HSE06's electronic permittivity can be far off.", "The structure's stability wasn't tested in HSE06. In r²SCAN+U a vibration at Γ is imaginary, at 247i cm⁻¹."]}, "run_times": {"this_property": ["HSE06 single point (28 atoms, 36 k-points, spin-polarised): 16 min on 16 vCPUs (AMD EPYC).", "HSE06 DFPT permittivity and Born charges with their ground state (28 atoms, 36 k-points, further k-points of its own for the field's response, spin-polarised): 15 min on 32 vCPUs (AMD EPYC).", "Together these used 12 vCPU-hours."]}}